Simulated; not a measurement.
{"formula": "BaCaPb", "space_group": "Pnma", "property": "lattice thermal conductivity", "of": {"temperature_K": 300}, "method": {"name": "the phonons' Boltzmann equation with three-phonon, four-phonon and isotope scattering, and wave-like tunnelling between branches, on forces from r²SCAN", "program": "The DFT code, phono3py 4.13 and FourPhonon 1.3, with our own scripts for the force constants", "known_error": "In our test of r²SCAN near 300 K on 44 crystals that are bonded in three dimensions, it lay typically 13% above single crystals' measured values and 50% above polycrystals', and one in ten was off by a factor of 2."}, "notes": ["The crystal is taken as perfectly ordered, and any mixing of its elements on one kind of site, as in a solid solution, would usually lower the conductivity, and greatly if their masses differ widely.", "The conductivity is a mean over directions, for the perfect lattice as it is at 0 K, whether or not that survives to this temperature.", "The force constants were fitted to the forces in 118 randomly displaced supercells, with Born charges found by perturbation theory with r²SCAN.", "The strongest bonds set the cubic forces' share, which says little of a loosely held atom.", "The carriers' medians are weighted by the heat that each mode carries, and that of the free path needn't be the product of the other two. These medians follow whichever modes still carry the heat, so more scattering can raise them.", "Branches are counted from the lowest at each wavevector.", "The phonons' mesh has 637 wavevectors, and a listed mode's share of the heat is that of all its equivalent wavevectors together. The modes nearest Γ also stand for the longer waves that the mesh misses, so their shares, and those of the lowest frequencies, depend on the mesh. The four-phonon rates are sampled at random, so the lifetime and share of a mode that is scattered mostly that way can be far off.", "Tunnelling between branches is in the conductivity, and is left out of the shares of the heat and of the medians.", "Wavevectors q are in the reciprocal axes of the conventional cell.", "The vibrations are calculated without spin–orbit coupling, which can shift them with such heavy atoms.", "The remaining notes are on the crystal's structure and ground state.", "The ground state's two gaps alone don't show whether spin–orbit coupling has inverted the bands.", "Without spin–orbit coupling, the gap in r²SCAN of a compound of Pb, Bi or Po can be far wider than the real one, as it is in PbTe and Bi₂Te₃.", "With spin–orbit coupling a gap in r²SCAN is usually too narrow, unless the bands are inverted, so it needn't be nearer the real one than the gap without."], "caution": "Some of these results are doubtful; see the notes after them.", "values": {"conductivity_W_per_m_K": 1.7, "conductivity_by_axis_W_per_m_K": {"a": 1.5, "b": 2.1, "c": 1.6}, "isotopically_pure_conductivity_W_per_m_K": 1.7, "conductivity_in_100_nm_grains_W_per_m_K": 1.3, "conductivity_by_axis_within_one_100_nm_grain_W_per_m_K": {"a": 1.1, "b": 1.6, "c": 1.2}, "frequency_below_which_heat_is_carried_in_100_nm_grains_cm-1": {"50%": 40, "90%": 60}, "percent_of_heat_by_the_lowest_three_branches_in_100_nm_grains": 59, "lattice_thermal_diffusivity_mm2_per_s": 1.7, "isochoric_heat_capacity_MJ_per_m3_K": 1.04, "heat_carriers": {"median_free_path_nm": 28, "median_speed_km_per_s": 1.3, "median_lifetime_ps": 22, "percent_of_heat_capacity_that_carries_half_the_heat": 2.7}, "frequency_below_which_heat_is_carried_cm-1": {"50%": 36, "90%": 56}, "percent_of_heat_by_frequency_cm-1": {"0 to 20": 18, "20 to 30": 19, "30 to 40": 21, "40 to 50": 25, "50 to 60": 10, "60 to 70": 4, "over 70": 4}, "percent_of_heat_by_branch": {"1": 21, "2": 19, "3": 25, "4": 7, "5": 7, "6": 4, "7 to 36": 16}, "modes_that_carry_the_most_heat": [{"branch": 3, "at": "q = (1/7, 1/13, 1/7)", "equivalent_wavevectors": 8, "frequency_cm-1": 27, "speed_km_per_s": 2.9, "lifetime_ps": 25, "percent_of_heat": 1.9}, {"branch": 3, "at": "q = (1/7, 0, 0)", "equivalent_wavevectors": 2, "frequency_cm-1": 16, "speed_km_per_s": 2.9, "lifetime_ps": 64, "percent_of_heat": 1.8}, {"branch": 3, "at": "q = (0, 0, 1/7)", "equivalent_wavevectors": 2, "frequency_cm-1": 13, "speed_km_per_s": 2.7, "lifetime_ps": 85, "percent_of_heat": 1.8}, {"branch": 3, "at": "q = (0, 1/13, 0)", "equivalent_wavevectors": 2, "frequency_cm-1": 15, "speed_km_per_s": 3.0, "lifetime_ps": 62, "percent_of_heat": 1.6}, {"branch": 3, "at": "q = (1/7, 0, 1/7)", "equivalent_wavevectors": 4, "frequency_cm-1": 21, "speed_km_per_s": 2.7, "lifetime_ps": 40, "percent_of_heat": 1.6}, {"branch": 3, "at": "q = (0, 1/13, 1/7)", "equivalent_wavevectors": 4, "frequency_cm-1": 22, "speed_km_per_s": 3.1, "lifetime_ps": 28, "percent_of_heat": 1.4}, {"branch": 3, "at": "q = (1/7, 2/13, 1/7)", "equivalent_wavevectors": 8, "frequency_cm-1": 36, "speed_km_per_s": 2.6, "lifetime_ps": 25, "percent_of_heat": 1.3}, {"branch": 3, "at": "q = (1/7, 1/13, 0)", "equivalent_wavevectors": 4, "frequency_cm-1": 22, "speed_km_per_s": 3.0, "lifetime_ps": 27, "percent_of_heat": 1.3}], "heat_capacity_weighted_anharmonic_linewidth_percent_of_frequency": 1.1, "cubic_forces_at_classical_thermal_displacements_percent_of_harmonic": 20, "four_phonon_percent_of_heat_carrying_phonons_scattering": 25, "tunnelling_percent_of_conductivity": 4}, "structure": {"cell": {"a": 8.955, "b": 5.354, "c": 9.745}, "sites": [["Ba", "4c", 0.0208, 0.25, 0.1816], ["Ca", "4c", 0.144, 0.25, 0.5724], ["Pb", "4c", 0.2758, 0.25, 0.8927]], "relaxed_in": "r²SCAN", "starting_structure": "a calculated one from the Materials Project"}, "ground_state": {"method": "r²SCAN", "program": "dft", "energy_above_hull_meV_per_atom": 0, "magnetic_order": "none"}, "notes_on_the_results": {"notes": ["The conductivity would be 51% higher without four-phonon scattering, and unchanged in the relaxation-time approximation. The rise without four-phonon scattering is more than those collisions' share suggests, partly since it rests on modes with little other scattering, which are sampled coarsely.", "Our own correction for the longest sound waves, which phono3py's mesh samples poorly, gives 8% of the conductivity.", "The grains' walls are taken to scatter every phonon. The conductivity in grains includes 0.06 W/(m K) of tunnelling, which was calculated again with the walls' scattering added to the modes' widths. The values by axis within one grain include tunnelling.", "Tunnelling isn't calculated again for the mean values without four-phonon scattering and with one isotope of each element, but is held at 0.06 W/(m K).", "By the fitted force constants, the lowest optical mode at Γ is 44 cm⁻¹, moving the atoms mostly along c, with 74% of its kinetic energy on Pb and 23% on Ba; and the lowest mode of the waves that double the cell, at q = (1/2, 0, 0), is 27 cm⁻¹, moving the atoms mostly along c, with 58% of its kinetic energy on Pb and 33% on Ba. Under 40 cm⁻¹ the fit can be off by tens of cm⁻¹, and can hide a weak instability. A mode can be low because its atoms are heavy, so these shares needn't show which atom is held most loosely.", "A separate calculation of its harmonic spectrum, by frozen waves, found no imaginary mode at its own wavevectors."]}, "run_times": {"this_property": ["Drawing of randomly displaced supercells: 1 s on 4 vCPUs (AMD EPYC).", "r²SCAN single point, 120 runs: from 9 s (36 atoms, 6 k-points) to 39 s (60 atoms, 6 k-points) on 16 vCPUs (AMD EPYC), summing to 34 min.", "r²SCAN single point, 2 runs (36 atoms, 4 k-points): 20 s each on 4 vCPUs (AMD EPYC).", "r²SCAN DFPT permittivity and Born charges with their ground state (12 atoms, 90 k-points, further k-points of its own for the field's response): 2.2 min on 16 vCPUs (AMD EPYC).", "phono3py and FourPhonon, phonon Boltzmann transport with three-phonon scattering and randomly sampled four-phonon processes, after a fit of force constants to given forces (12 atoms, 637 three-phonon q-points): 2.8 min on 16 vCPUs (AMD EPYC).", "Together these used 10 vCPU-hours."]}}